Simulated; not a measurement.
{"fragment": "NH3", "formula": "H3N", "covered_by": "C6H6*, 2 in the cell, or 1.2 a nm²", "abbreviations": {"C6H6": "benzene, C6H6"}, "face": "Mo(321)", "about": "Part of a network of reactions for the thermal atomic layer deposition of Mo on itself. The slab was cut from the crystal at rev-vdW-DF2's lattice (a = 3.149 Å), and is 8.2 Å thick, with its lowest 45% of atoms held. It has narrow (110) terraces, between close-packed steps. In rev-vdW-DF2's tests of this slab with Cl, CO and an adatom, a finer k-mesh than the energies' moved an energy of adsorption by up to 0.02 eV (0.9%), a wider cell (where the site was the same) by 0.010 eV (0.5%), and more held layers by 0.007 eV (0.4%), where the percentages are of those energies' mean size.", "method": "Plane-wave PAW DFT in our DFT code. rev-vdW-DF2 made the structures and vibrations, from starts that learned potentials proposed, and r²SCAN+rVV10, optB88-vdW and RPBE are single points on those structures. optB88-vdW is close kin to rev-vdW-DF2, so their agreement shows little. RPBE has no dispersion, so it binds large fragments too weakly, to the slab and to each other. A star marks what is adsorbed. Energies are electronic, with no zero-point energy unless they say so. PET-MAD ran with D3 dispersion. The slab is Mo99, with its lowest 45 atoms held, in a cell of 1.67 nm² by 25 Å, with a dipole correction. Its k-mesh is 2×2 shifted for structures and 2×2 shifted for energies, which are extrapolated from a Gaussian smearing of 0.2 eV. Each energy had a search for lower electronic states. rev-vdW-DF2's also tested for a magnet, and the other methods have spin only where it found one. In a bond or a structure the slab's atoms are marked (s) and the layer's (l), and z is from the slab's highest atom under the layer alone. Atoms count as bonded within 1.22 times the sum of their covalent radii plus 0.1 Å, and hollows of different stacking aren't told apart. Wavenumbers are with the slab held still, so by the reduced mass the stretch of a bond to one of its atoms is too low, by up to about half where that atom is much the lighter. The layer is held still too, so the stretch of a heavy atom's bond to one of its light atoms can be several times too low. The layer's copies are spectators, and whatever the equation names is added to them. Every structure has that same count, which stay whole on the slab but are arranged anew, and its energy is taken against the layer alone, as its own search arranged it, which needn't be the lowest way. What is added can squeeze the spectators into the rest of a small cell, which can cost more than on a wide face at this coverage. Only a metal atom that is added, bare or in a complex, may bond to spectators, and not if one of its ligands is their like. Any other bond to one counts as another species, and so as another step. Whether such a layer would form, or last at a process's temperature, isn't tested here.", "the_layer_alone_in_rev-vdW-DF2": {"copies_by_their_bonds": {"C to 1 Mo (×2); C to 2 Mo (×4)": 2}}, "known_errors": ["Against 9 binding energies of H, O and small molecules on Ru, Rh and Ir, derived from measurements, the mean absolute error was 0.33 eV (29% of the mean size) in rev-vdW-DF2, 0.49 (43%) in r²SCAN+rVV10, 0.33 (29%) in optB88-vdW and 0.29 (25%) in RPBE. In rev-vdW-DF2, all of them were too strong. RPBE's error is mostly that of NH₃ and two alkanes, which it binds too weakly or not at all. In rev-vdW-DF2, 7 differences between them of over 0.2 eV (0.61 on average) were 25% off, and 100% had the right sign. So rev-vdW-DF2 missed our pass mark (0.2 eV and 25%, with differences under 50% off and 85% right in sign). Trends between faces are barely tested. No measured case had a halogen, a precursor or a large ligand, or was on Mo or a compound.", "That check is of clean faces. Among spectators only two values were checked, water's binding among O on Ru and CO's barrier to burning among O on Rh (with 0.44 of a layer, against the measured 0.5), and the mean absolute error was 0.18 eV (20% of the mean size) in rev-vdW-DF2, 0.33 (37%) in r²SCAN+rVV10, 0.18 (21%) in optB88-vdW and 0.27 (30%) in RPBE. These are too few for a pass.", "A lower arrangement may exist. A fragment that is no step's reactant has seldom had such a start.", "Of 161 random states and tops on covered faces, a search twice as long from another seed found one lower by over 0.1 eV for 29 (18%), by 1.12 eV at most, and only a higher one for 25. It found one for 1 of the 2 that had none.", "In 14 random cases with no spin in the narrower cells, VASP's r²SCAN+rVV10 gave the saddles' heights over their two ends within 0.008 eV of this program's on average (1.0% of their mean size), and 0.04 eV at worst."], "search": "The learned potential PET-MAD relaxed 65 starts, and then 32 changes to the lowest. Another learned potential relaxed the lowest again. DFT relaxed 4 of the proposed structures.", "reaction": "NH3(g) → NH3*", "its_energy_eV": {"covered": {"rev-vdW-DF2": -1.09, "r²SCAN+rVV10": -1.16, "optB88-vdW": -1.1, "RPBE": -0.61, "range": "0.55 eV, 56% of their mean size (0.07 eV without RPBE)", "signs": "agree"}, "clean": {"rev-vdW-DF2": -1.19, "r²SCAN+rVV10": -1.3, "optB88-vdW": -1.19, "RPBE": -0.76}}, "rise_from_the_clean_face_eV": {"rev-vdW-DF2": 0.1, "r²SCAN+rVV10": 0.14, "optB88-vdW": 0.09, "RPBE": 0.16, "range": "0.07 eV, 57% of their mean size (0.05 eV without RPBE)", "signs": "agree"}, "in_rev-vdW-DF2": {"bonded": "N to 1 Mo", "bonded_on_the_clean_face": "N to 1 Mo", "bonds_to_the_slab_Å": {"N1–Mo(s)": [2.29]}, "own_bonds_Å": {"N1–H2": 1.02, "N1–H3": 1.03, "N1–H4": 1.03}, "bader_charge_e": 0.03, "bader_charges_e": {"N1": -1.09, "H2": 0.36, "H3": 0.38, "H4": 0.38}, "work_function_eV": {"the_layer_alone": 3.82, "with_it": 3.47}, "wavenumbers_cm-1": "77 86 120 313 496 541 1136 1557 1577 3273 3379 3430", "to_the_nearest_spectators_Å": ["H4–H(l) 3.21", "N1–H(l) 3.67"], "structure_Å": "N1 0.00 0.00 1.97; H2 0.10 -0.54 2.83; H3 -1.00 0.17 1.78; H4 0.43 0.92 2.10; Mo(s) 0.86 -0.86 0.03; H(l) 3.63 0.94 2.42; H(l) -1.78 -3.20 2.16"}, "notes": ["Some of the clean face's values are from a cell of another width."], "run_times": ["a search for a fragment's layers with the learned potential PET-MAD (207 atoms): 6,317 s on 16 vCPUs (AMD EPYC).", "anneals by molecular dynamics, and relaxations with a learned potential, and not DFT (123 atoms): 147 s on one shared H100.", "relaxations with a learned potential, and not DFT, 2 runs (123 to 127 atoms): 2 s each on one shared H100.", "rev-vdW-DF2 relaxation of a slab in our DFT code, 8 runs (123 to 127 atoms): 201 to 961 s each on 16 vCPUs (AMD EPYC, Intel Xeon).", "rev-vdW-DF2 single point on a slab in our DFT code, with a search for lower electronic states, 4 runs (123 to 127 atoms): 87 to 1,463 s each on 16 vCPUs (AMD EPYC, Intel Xeon).", "a search for a fragment's poses with the learned potential PET-MAD (103 atoms): 135 s on 16 vCPUs (Intel Xeon).", "a search for a fragment's poses among spectators with the learned potential PET-MAD (127 atoms): 336 s on 16 vCPUs (AMD EPYC).", "r²SCAN+rVV10 single point on a slab in our DFT code, with a search for lower electronic states, 2 runs (123 to 127 atoms): 260 to 324 s each on 16 vCPUs (AMD EPYC, Intel Xeon).", "optB88-vdW single point on a slab in our DFT code, with a search for lower electronic states, 2 runs (123 to 127 atoms): 144 to 226 s each on 16 vCPUs (Intel Xeon).", "RPBE single point on a slab in our DFT code, with a search for lower electronic states, 2 runs (123 to 127 atoms): 43 to 61 s each on 16 vCPUs (AMD EPYC).", "rev-vdW-DF2 force constants of an adsorbate by finite differences in our DFT code (127 atoms): 1,103 s on 16 vCPUs (AMD EPYC)."]}